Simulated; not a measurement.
{"material": "amorphous Ge₁₄Sb₁₀As₆Te₇₀", "family": "selector and phase-change alloys", "design": {"base": "Te", "second": "Ge", "second_percent": 14, "third": "As", "third_percent": 6, "fourth": "Sb", "fourth_percent": 10}, "nominal_atomic_percent": {"As": 6.0, "Ge": 14.0, "Sb": 10.0, "Te": 70.0}, "method": "One cell of this glass, which learned potentials quenched from the melt and DFT then relaxed. One cell's values scatter about the glass's. The melts were cooled under a load, which was chosen to bring six trial glasses near their measured densities. So fast a quench leaves more disorder than a real glass has, and the composition may really crystallise or unmix. The cells were relaxed in r²SCAN+rVV10 at one k-point, without spin, first by VASP and then more tightly by our DFT code, which moved this cell's atoms by up to 1.21 Å. The density, the neighbours, the spectrum and HSE06's levels are our DFT code's, of the cells as it left them. The moduli, the formation energy and any dielectric constant are VASP's, of the cells as VASP had left them. A cell counts as relaxed if no force is over 0.15 eV/Å. A learned potential proposes how the ions follow a strain or a field, and directions in which it slides are pinned. That can leave one cell's modulus a fifth too high. The moduli are Voigt's averages, an upper bound. Neighbours are counted within 0.4 Å of the sum of their covalent radii but not across four-membered rings, and their means are over the atoms. The mean bond length averages each kind of bond's median. The formation energy is from the elements' crystals and molecules, whose runs had their own cutoff and k-meshes, with no correction. The electrons' responses are plain r²SCAN's. The spectrum is our DFT code's, of independent electrons on a 2×2×2 mesh, with the empty bands raised by HSE06's shift. Tauc's line is fitted where α is 100,000 to 400,000 per cm. The index is at 1550 nm, from that spectrum alone. The index leaves out the defects' absorption, below the Tauc gap or under 0.25 eV in r²SCAN. From that cut up to the foot of the range of Tauc's fit, or to 0.2 eV above the cut if that is higher, ε₂ is capped by a curve of Tauc's form, (1 − cut/E)², which is scaled to meet the spectrum there, so that ε₂ falls to zero with no step. That shape is a choice. The cut, and the share of ε₂ that the cap keeps, are the whole glass's. A nearly gapless cell's index can be a fifth from the others'.", "check_against_measurements": {"summary": "Against measurements on chalcogenide films and glasses, this method's mean error, and its root-mean-square error in a change, were: density 3% low and 4% (32 cases, and 1 with no value); Young's modulus 14% low and 20% (32 cases); index 7% high and 11% (18 cases); dielectric constant κ 4% high and 24% (8 cases, and 2 with no value); Tauc gap 22% low and 29% (27 cases). Over amorphous materials of all sorts, they were 1% high and 2% for 50 bond lengths, and 1% high and 13% for 53 coordination numbers. Between like materials the Tauc gap did no better than predicting no change. There were too few cases to judge dielectric constant κ. No formation energy or thermal conductivity was compared. The check didn't have the cap on the spectrum, or our DFT code's relaxation, spectra and levels, so the errors with those are untested.", "properties": {"density": {"bar": "met", "least_change_taken_as_resolved": "10%"}, "Young's modulus": {"bar": "missed, with an error in a change of 20%, against a bar of 13% and 44% for predicting no change", "least_change_taken_as_resolved": "22%"}, "refractive index": {"bar": "missed, with an error in a change of 11%, against a bar of 3.5% and 22% for predicting no change", "least_change_taken_as_resolved": "13%"}, "mean bond length": {"bar": "missed, with an error in a change of 2.7% among films, against a bar of 2% and 22% for predicting no change", "least_change_taken_as_resolved": "4%"}, "mean coordination number": {"bar": "missed, with an error in a change of 13% (15% among films), against a bar of 10% and 69% for predicting no change", "least_change_taken_as_resolved": "17%"}}, "failed": {"Tauc gap, between like materials": "an error in a change of 29%, against a bar of 9% and 24% for predicting no change"}}, "atoms_in_the_cell": {"As": 6, "Ge": 14, "Sb": 10, "Te": 70}, "density_g_per_cm3": 5.534, "youngs_modulus_gpa": null, "mean_coordination": 2.56, "mean_bond_length_angstrom": 2.744, "formation_energy_ev_per_atom": 0.068, "refractive_index": 4.452, "tauc_gap_ev": 0.72, "bulk_modulus_gpa": null, "shear_modulus_gpa": null, "hse06_gap_between_levels_at_gamma_ev": 0.856, "failures": [], "structure_from_the_learned_potential": {"cubic_cell_side_angstrom": 15.006, "positions_angstrom": {"As": [[11.961, 10.402, 7.749], [7.168, 14.008, 7.509], [14.109, 9.62, 8.867], [14.265, 6.939, 2.762], [1.7, 3.992, 11.539], [10.344, 8.895, 8.762]], "Ge": [[13.817, 7.312, 7.946], [2.375, 5.142, 7.841], [8.964, 12.341, 7.079], [13.677, 6.528, 11.675], [5.484, 14.368, 13.053], [7.177, 3.632, 4.045], [0.688, 12.9, 5.514], [3.41, 5.458, 4.01], [6.382, 3.459, 8.145], [13.284, 0.092, 11.369], [5.091, 1.731, 12.193], [4.663, 12.515, 9.974], [8.046, 8.377, 12.308], [10.062, 3.354, 7.113]], "Sb": [[5.513, 5.695, 11.859], [11.008, 6.2, 0.419], [5.86, 8.154, 0.351], [3.301, 0.414, 7.58], [12.328, 10.386, 1.156], [12.818, 14.67, 7.177], [0.117, 13.584, 14.348], [6.976, 14.872, 4.977], [9.685, 9.744, 4.244], [8.895, 11.645, 14.91]], "Te": [[0.773, 6.641, 6.289], [11.006, 13.083, 1.396], [0.204, 13.286, 8.039], [0.205, 4.567, 2.278], [11.365, 7.26, 6.868], [6.836, 12.838, 1.485], [2.201, 10.268, 7.894], [12.037, 12.564, 13.542], [4.607, 9.453, 4.633], [12.524, 9.665, 3.905], [4.242, 12.528, 14.697], [14.889, 1.71, 5.59], [12.497, 3.976, 6.323], [9.715, 3.833, 9.705], [13.467, 12.852, 4.116], [0.378, 0.974, 12.63], [11.021, 12.713, 8.779], [2.7, 6.156, 10.306], [4.784, 5.412, 6.893], [6.373, 3.625, 0.506], [3.89, 10.062, 10.63], [2.196, 14.986, 4.75], [8.433, 5.05, 5.996], [8.438, 1.363, 9.992], [2.261, 14.633, 0.839], [13.62, 12.537, 11.028], [8.137, 9.924, 7.679], [14.573, 1.052, 0.898], [3.399, 3.262, 13.523], [13.855, 5.19, 9.469], [3.679, 9.566, 1.916], [4.525, 8.712, 8.267], [3.023, 2.979, 2.933], [6.858, 7.873, 4.771], [1.366, 2.637, 8.006], [13.221, 0.597, 3.376], [5.302, 1.944, 6.06], [4.685, 13.505, 3.924], [2.13, 11.941, 12.736], [11.518, 6.398, 3.354], [5.244, 1.513, 1.982], [0.102, 11.253, 1.513], [9.185, 9.24, 1.455], [7.815, 6.185, 13.747], [10.482, 9.271, 12.366], [12.2, 3.657, 0.15], [13.487, 7.627, 0.282], [11.09, 6.354, 12.257], [2.065, 6.773, 1.876], [11.727, 3.58, 3.623], [1.46, 10.446, 5.144], [12.836, 1.515, 9.263], [11.244, 0.298, 12.978], [6.484, 10.176, 13.413], [9.517, 12.562, 4.508], [1.372, 9.686, 14.561], [14.273, 9.062, 11.437], [6.903, 13.2, 11.154], [2.83, 14.137, 10.861], [4.973, 12.534, 7.37], [4.366, 2.344, 9.764], [5.927, 5.886, 2.976], [7.033, 7.385, 10.088], [7.672, 2.362, 12.544], [0.29, 5.329, 13.351], [3.853, 7.207, 13.594], [8.839, 3.495, 1.907], [9.785, 0.875, 6.498], [7.592, 14.937, 14.63], [11.562, 3.329, 12.384]]}}, "structure_relaxed_by_dft": {"cubic_cell_side_angstrom": 15.162, "positions_angstrom": {"As": [[11.933, 9.852, 7.927], [7.221, 14.194, 7.796], [14.208, 9.486, 9.036], [14.316, 7.043, 2.927], [1.583, 3.93, 11.526], [10.034, 8.854, 9.138]], "Ge": [[14.27, 7.173, 8.14], [2.665, 5.234, 8.021], [9.02, 12.535, 7.249], [13.962, 6.445, 11.85], [5.688, 14.364, 13.34], [7.106, 3.174, 3.653], [0.727, 13.157, 5.454], [3.138, 5.528, 4.152], [6.614, 4.203, 8.002], [13.251, 15.067, 11.349], [4.286, 0.865, 12.05], [4.525, 12.639, 10.044], [7.978, 8.614, 12.19], [10.13, 3.442, 7.443]], "Sb": [[5.695, 5.681, 12.091], [11.153, 6.285, 0.521], [5.993, 8.067, 0.335], [3.708, 0.818, 8.053], [12.589, 10.666, 1.117], [12.679, 14.485, 7.276], [0.128, 13.749, 14.442], [7.23, 0.228, 5.407], [10.034, 10.013, 4.312], [9.003, 11.844, 15.145]], "Te": [[1.079, 6.676, 6.492], [11.173, 13.276, 1.332], [0.013, 13.193, 7.967], [0.124, 4.701, 2.245], [12.083, 7.389, 6.785], [7.026, 12.946, 1.672], [2.112, 10.586, 7.706], [12.343, 12.558, 13.755], [5.108, 9.29, 4.476], [12.845, 10.042, 3.99], [4.584, 12.761, 15.143], [15.098, 1.813, 5.702], [12.521, 3.994, 6.474], [9.692, 3.691, 10.032], [13.676, 13.19, 3.939], [0.032, 0.986, 12.729], [11.023, 12.844, 8.938], [2.813, 6.095, 10.521], [4.868, 5.862, 6.774], [6.22, 3.708, 14.994], [3.457, 10.309, 10.677], [2.113, 0.201, 4.922], [8.544, 5.174, 6.373], [9.37, 0.969, 10.511], [2.109, 14.996, 0.897], [13.773, 12.524, 11.173], [8.104, 10.145, 7.845], [14.762, 1.208, 0.931], [3.209, 2.853, 13.399], [14.138, 5.054, 9.66], [3.925, 9.562, 1.904], [4.259, 8.861, 8.418], [2.861, 3.073, 2.913], [7.092, 7.437, 4.107], [1.635, 2.808, 8.246], [13.569, 0.835, 3.489], [5.452, 2.33, 6.235], [4.876, 14.314, 3.896], [2.28, 12.134, 13.138], [11.354, 6.477, 3.41], [5.191, 1.482, 2.272], [0.242, 11.398, 1.534], [9.439, 9.462, 1.549], [8.078, 6.41, 13.629], [10.087, 9.993, 11.525], [12.285, 3.691, 0.361], [13.639, 7.706, 0.438], [11.432, 6.355, 12.445], [1.884, 7.026, 2.004], [11.519, 3.769, 3.883], [1.821, 10.826, 4.905], [13.173, 1.321, 9.2], [10.96, 0.218, 12.66], [6.477, 10.194, 13.651], [9.617, 12.775, 4.663], [1.554, 9.89, 14.707], [14.554, 8.978, 11.551], [6.768, 13.058, 11.33], [2.602, 14.394, 10.779], [5.023, 12.728, 7.472], [5.507, 1.877, 10.003], [5.533, 5.402, 2.882], [6.761, 7.523, 10.136], [7.52, 2.338, 12.877], [0.393, 5.225, 13.514], [3.938, 7.057, 13.848], [8.56, 3.522, 1.387], [9.939, 1.013, 6.594], [7.711, 0.129, 14.685], [11.492, 3.553, 12.791]]}}, "structure_as_vasp_had_left_it": {"cubic_cell_side_angstrom": 15.092, "positions_angstrom": {"As": [[11.992, 10.491, 7.782], [7.208, 14.105, 7.553], [14.16, 9.646, 8.907], [14.327, 6.924, 2.886], [1.651, 3.975, 11.611], [10.372, 8.977, 8.782]], "Ge": [[13.877, 7.312, 8.021], [2.379, 5.145, 7.965], [8.997, 12.426, 7.068], [13.805, 6.579, 11.787], [5.651, 14.35, 13.169], [7.263, 3.59, 3.974], [0.758, 13.102, 5.497], [3.327, 5.484, 4.076], [6.522, 3.622, 8.026], [13.348, 0.076, 11.45], [4.969, 1.549, 12.263], [4.655, 12.563, 9.951], [8.043, 8.287, 12.305], [10.013, 3.313, 7.227]], "Sb": [[5.507, 5.657, 11.912], [11.073, 6.18, 0.514], [5.924, 8.074, 0.328], [3.392, 0.65, 7.852], [12.535, 10.473, 1.173], [12.891, 14.756, 7.194], [0.191, 13.699, 14.349], [7.005, 15.029, 5.045], [9.904, 9.801, 4.288], [9.007, 11.629, 15.023]], "Te": [[0.828, 6.692, 6.403], [11.131, 13.151, 1.359], [0.173, 13.359, 8.04], [0.265, 4.618, 2.229], [11.416, 7.184, 7.001], [6.952, 12.872, 1.48], [2.174, 10.551, 7.874], [12.207, 12.588, 13.721], [4.709, 9.467, 4.686], [12.737, 9.872, 3.938], [4.42, 12.581, 14.754], [15.0, 1.787, 5.618], [12.468, 3.917, 6.479], [9.569, 3.744, 9.793], [13.656, 13.144, 3.985], [0.394, 1.023, 12.618], [11.087, 12.784, 8.791], [2.672, 6.17, 10.424], [4.743, 5.481, 6.902], [6.247, 3.644, 0.468], [3.733, 10.148, 10.631], [2.262, 0.119, 4.83], [8.414, 5.034, 6.069], [8.386, 1.224, 10.2], [2.256, 14.859, 0.796], [13.693, 12.626, 11.096], [8.161, 10.015, 7.73], [14.823, 1.191, 0.733], [3.356, 3.214, 13.562], [13.985, 5.216, 9.594], [3.856, 9.589, 1.947], [4.332, 8.737, 8.289], [3.048, 2.996, 2.852], [6.936, 7.868, 4.762], [1.297, 2.691, 8.193], [13.542, 0.762, 3.306], [5.355, 2.068, 6.019], [4.674, 13.788, 3.819], [2.218, 12.056, 12.829], [11.445, 6.324, 3.429], [5.26, 1.405, 2.087], [0.235, 11.361, 1.467], [9.366, 9.241, 1.522], [7.86, 6.09, 13.715], [10.463, 9.208, 12.323], [12.276, 3.615, 0.259], [13.584, 7.629, 0.415], [11.208, 6.36, 12.362], [2.001, 6.948, 1.958], [11.582, 3.598, 3.833], [1.525, 10.642, 5.085], [12.778, 1.466, 9.34], [11.37, 0.248, 13.147], [6.588, 10.121, 13.49], [9.525, 12.592, 4.476], [1.532, 9.808, 14.594], [14.426, 9.11, 11.462], [6.925, 13.185, 11.182], [2.863, 14.247, 10.79], [4.988, 12.632, 7.361], [4.525, 2.514, 9.868], [5.902, 5.857, 3.04], [6.934, 7.402, 10.083], [7.548, 2.343, 12.703], [0.298, 5.341, 13.47], [3.87, 7.186, 13.678], [8.782, 3.534, 1.64], [9.844, 0.871, 6.455], [7.695, 15.048, 14.702], [11.357, 3.284, 12.713]]}}, "notes_on_the_results": {"why_null": "Values of youngs_modulus_gpa, bulk_modulus_gpa and shear_modulus_gpa that aren't known to be sound are left out."}, "run_times": ["melt and quench on a learned NEP in LAMMPS, and an anneal on PET-MAD-S 1.6, 6 runs (100 atoms): 843 to 1,000 s each on 4 vCPUs (AMD EPYC).", "r²SCAN+rVV10 relaxation in our DFT code, 6 runs (100 atoms): 93 to 1,416 s each on 8 vCPUs (AMD EPYC, Intel Xeon).", "r²SCAN optical spectrum and HSE06 levels in our DFT code, 6 runs (100 atoms): 130 to 238 s each on 16 vCPUs (AMD EPYC, Intel Xeon)."]}